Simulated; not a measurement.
{"formula": "Hf4IrAu", "space_group": "P4/mmm", "property": "Mössbauer parameters", "of": {"nucleus": "193Ir"}, "method": {"name": "r²SCAN", "program": "dft", "known_error": "These runs use's own PAW data, which differ from the ground state's."}, "notes": ["Spin–orbit coupling is left out, which can move the gradients at and beside Hf, Ir and Au. In our tests it moved some heavy elements' by next to nothing, and Bi's in Bi₂Se₃ by over half."], "structure": {"cell": {"a": 3.237, "c": 11.183}, "sites": [["Hf", "2g", 0, 0, 0.3315], ["Hf", "2h", 0.5, 0.5, 0.1491], ["Ir", "1a", 0, 0, 0], ["Au", "1d", 0.5, 0.5, 0.5]], "relaxed_in": "r²SCAN", "starting_structure": "a guess, made by putting other elements into a structure that a learned potential had relaxed, and scaling its cell"}, "values": {"sites": {"Ir": {"isomer_shift_mm_per_s": 1.37, "quadrupole_splitting_mm_per_s": -1.74, "Vzz_1e21_V_per_m2": -11.3, "asymmetry": 0, "Vzz_axis": "along c"}}}, "ground_state": {"method": "r²SCAN", "program": "dft", "energy_above_hull_meV_per_atom": 50, "magnetic_order": "none"}, "notes_on_the_results": {"notes": ["The parameters are for atoms at rest. Velocities are for the γ ray of 73 keV. The splitting has the sign of eQVzz, for the ground level's tabulated quadrupole moment Q of +751 mb (Stone, IAEA, INDC(NDS)-0833, 2021).", "By Löwdin's projections in the DFT code, Ir's d orbitals hold 8.00 electrons, and dxy + dx²−y² − (dxz + dyz)/2 − dz² is +0.10, with z along the axis of Vzz. These counts move charge from anions to cations, so they compare only between sites with like neighbours, and to about 0.03 electron. A positive imbalance makes Vzz more positive, but uneven p orbitals, which aren't counted, often outweigh it.", "The isomer shift is against Ir metal, from the density at the nucleus by a straight line that is fitted to the measured shifts of 7 sites. So few sites make the known error itself unsure, and five of them are complex ions, which we calculated in salts of our own choice."]}, "run_times": {"this_property": ["r²SCAN single point with electric field gradients (6 atoms, 3,240 k-points): 1.8 min on 4 vCPUs (Intel Xeon).", "r²SCAN single point with electric field gradients on a coarser k-mesh as a check (6 atoms, 1,568 k-points): 46 s on 4 vCPUs (Intel Xeon).", "r²SCAN single point (6 atoms, 726 k-points): 26 s on 4 vCPUs (AMD EPYC).", "Together these used 12 vCPU-minutes."]}}